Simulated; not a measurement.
{"formula": "Pt2Cu5B", "space_group": "Pbam", "property": "relaxed structure and formation energy", "method": {"name": "r²SCAN", "program": "dft", "known_error": "On alloys and other crystals with few anions or none in our tests, it missed measured formation enthalpies by 0.05 eV per atom and volumes by 1.5% on average. Its competing phases and elements may have used any of our builds. Put on one zero, their energies agreed within 0.13 meV per atom in nine of ten, but about one magnetic run in fifty ended in another state."}, "notes": ["A learned potential took the relaxation's first steps, and DFT finished it. No distortion of lower symmetry was looked for, except any that an order of spins or orbitals brings, so the crystal may be unstable against one.", "The values with spin–orbit coupling rest on a further run, with no atom moved. All the others leave it out.", "The hull is built from a list of measured and predicted phases of these elements, in the same method. Most of those were relaxed by a learned potential and then loosely by DFT, which in a few left the potential's cell as it was.", "In our tests the cohesive energies of 22 transition metals missed by 0.4 eV per atom on average, and a compound carries its elements' errors in proportion.", "The states at the Fermi level are averaged over about 0.1 eV.", "A label such as Cu1 counts that element's sites, in the structure's order.", "The formation energy is relative to fcc Pt, fcc Cu and α-rhombohedral B.", "Our list of phases has no other structure of this formula, so none was compared."], "values": {"formation_energy_eV_per_atom": -0.074, "energy_above_hull_meV_per_atom": 79, "cohesive_energy_eV_per_atom": 4.7, "band_gap_eV": 0.0, "states_at_fermi_level_per_eV_per_atom": 0.31, "unenhanced_sommerfeld_coefficient_mJ_per_K2_per_mol_of_atoms": 0.73, "density_g_per_cm3": 12.49, "volume_Å3_per_atom": 11.95, "magnetic_order": "none", "formation_energy_with_spin_orbit_eV_per_atom": -0.066, "band_gap_with_spin_orbit_eV": 0.0, "states_at_fermi_level_with_spin_orbit_per_eV_per_atom": 0.32, "dimensions_of_bonding": 3, "is_polar": false, "nearest_neighbours_Å": {"Pt–B": 2.15, "Cu–B": 2.49, "Cu–Cu": 2.49}, "neighbours": {"Pt": "2 B at 2.15 Å (78° apart), 9 Cu at 2.64 to 2.94 Å and 2 Pt at 2.71 Å", "Cu1": "8 Cu (2 at 2.49, 4 at 2.59 and 2 at 2.71 Å) and 4 Pt at 2.70 Å [cuboctahedron]", "Cu2": "2 B at 2.49 Å, 8 Cu at 2.50 to 2.71 Å and 3 Pt (1 at 2.64, 1 at 2.71 and 1 at 2.94 Å)", "Cu3": "7 Cu at 2.49 to 2.71 Å and 4 Pt (2 at 2.65 and 2 at 2.66 Å)", "B": "4 Pt at 2.15 Å and 4 Cu at 2.49 Å [BPt₄Cu₄ cube]"}, "lowest_mixture_of_other_formulas": [{"formula": "PtCu3", "space_group": "P4/mmm", "share_of_atoms": 0.75, "formation_energy_eV_per_atom": -0.16, "structure_is_by_analogy": true}, {"formula": "Pt3Cu3B", "space_group": "Fd-3m", "share_of_atoms": 0.146, "formation_energy_eV_per_atom": -0.23, "structure_is_by_analogy": true}, {"formula": "B", "share_of_atoms": 0.104}], "energy_above_that_mixture_meV_per_atom": 79}, "structure": {"cell": {"a": 6.395, "b": 11.031, "c": 2.71}, "sites": [["Pt", "4g", 0.1845, 0.393, 0], ["Cu", "2b", 0, 0, 0.5], ["Cu", "4g", 0.2371, 0.6299, 0], ["Cu", "4h", 0.0214, 0.775, 0.5], ["B", "2d", 0, 0.5, 0.5]], "relaxed_in": "r²SCAN", "before_relaxation": {"source": "a calculated one from the Alexandria database", "space_group": "Pbam", "cell": {"a": 6.431, "b": 11.281, "c": 2.728}, "sites": [["Pt", "4g", 0.1818, 0.3933, 0], ["Cu", "2b", 0, 0, 0.5], ["Cu", "4g", 0.2363, 0.6285, 0], ["Cu", "4h", 0.0223, 0.7757, 0.5], ["B", "2d", 0, 0.5, 0.5]]}}, "notes_on_the_results": {"notes": ["No lower state came from starting with parallel or opposed spins."]}, "run_times": {"relaxation_and_ground_state": ["The learned potential PET-MAD, first guess at the structure, which DFT may not use (16 atoms): 12 s on 4 vCPUs (AMD EPYC).", "r²SCAN single point, 3 runs (16 atoms): from 16 s (168 k-points, light settings) to 30 s (42 k-points, spin-polarised) on 4 vCPUs (Intel Xeon), summing to 66 s.", "r²SCAN single point, 9 runs: from 11 s (16 atoms, 168 k-points, spin-polarised, light settings) to 38 s (32 atoms, 100 k-points, spin-polarised, light settings) on 16 vCPUs (Intel Xeon), summing to 3.4 min.", "r²SCAN relaxation (16 atoms, 210 k-points, 6 steps): 22 s on 16 vCPUs (Intel Xeon).", "r²SCAN single point with band energies (16 atoms, 240 k-points, bands at 225 k-points): 25 s on 16 vCPUs (Intel Xeon).", "r²SCAN single point with density of states (16 atoms, 165 k-points, 1,320-point k-mesh for the density of states): 28 s on 16 vCPUs (Intel Xeon).", "r²SCAN+SOC single point with density of states (16 atoms, 165 k-points, 1,320-point k-mesh for the density of states): 1.7 min on 16 vCPUs (Intel Xeon).", "Together these used 1.8 vCPU-hours."]}}